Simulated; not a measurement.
{"formula": "Na2ZrSe3", "space_group": "C2/m", "property": "vacancy", "of": {"defect": "Zr vacancy", "charge": 0}, "method": {"name": "r²SCAN supercell, relaxed in a fixed cell", "program": "dft", "known_error": "In 25 pure metals the vacancy's energy was 0.3 eV from the measured one on average and up to 1.1 eV off, and five vacancies other than O's in compounds with a gap were 0.2 to 1.1 eV too low; no alloy or metallic compound was checked, and of magnetic compounds only two oxides, whose O vacancies were 0.3 and 0.9 eV too high."}, "notes": ["Those differ slightly, which adds to the error of any difference between the runs, and can by itself fail a check.", "It is in a supercell of 60 atoms that repeats every 11.6 Å.", "In the compound the chemical potential of Zr is at most its element's, and wherever it is lower, the vacancy costs less by as much.", "Only the neutral defect was calculated, though in a crystal with a gap a charged one may cost less.", "The remaining notes are on the crystal's structure and ground state.", "The gap in r²SCAN is typically 20 to 30% too narrow, by our tests."], "caution": "Some of these results are doubtful; see the notes after them.", "structure": {"cell": {"a": 6.955, "b": 12.061, "c": 7.247, "beta": 108.88}, "sites": [["Na", "2a", 0, 0, 0], ["Na", "2d", 0, 0.5, 0.5], ["Na", "4g", 0, 0.3425, 0], ["Zr", "4h", 0, 0.1686, 0.5], ["Se", "4i", 0.2157, 0, 0.7238], ["Se", "8j", 0.244, 0.1801, 0.2747]], "relaxed_in": "r²SCAN", "starting_structure": "a measured one from the Crystallography Open Database"}, "values": {"formation_energy_with_its_atom_put_in_its_element_eV": 7.05, "element_as": "ω-Zr (space group P6/mmm, lower in r²SCAN than its usual form)", "change_of_net_moment_muB": 0.0}, "ground_state": {"method": "r²SCAN", "program": "dft", "energy_above_hull_meV_per_atom": 0, "magnetic_order": "none"}, "notes_on_the_results": {"notes": ["With no atom moved, it would take 9.68 eV in a run without spin, and perhaps far less with spin.", "Relaxing moves the nearest atoms: 6 Se by between 2.00 Å inwards and 0.24 Å outwards. The distances that shorten by 0.4 Å or more, to under 3.6 Å, are 2 Se–Se from 3.87 to 2.44 Å, 1 Se–Se from 3.65 to 3.12 Å, 1 Se–Se from 3.98 to 3.18 Å and 1 Se–Se from 5.42 to 3.50 Å.", "The crystal's gap in r²SCAN is 1.69 eV, and the vacancy leaves no level deep in it, and no free electrons or holes.", "A learned potential (PET-OMat) gave DFT its first guess. It also pushed the atoms around this vacancy to look for other minima, and the lowest that it reached in that way led DFT to the form that counts. Such a search can miss a still lower one. Six further starting structures for DFT had a new bond or two between the vacancy's anions. Those gave no clearly lower form. Also relaxed: the same site from a starting structure with bonded anions, 0.49 eV higher (its largest move is Se's 0.72 Å and its shortest new contact is Se–Se at 2.38 Å); the same site from a starting structure with bonded anions, 0.74 eV higher (its largest move is Se's 0.77 Å and its shortest new contact is Se–Se at 2.38 Å); the same site from a starting structure with bonded anions, 1.22 eV higher (its largest move is Se's 0.64 Å and its shortest new contact is Se–Se at 2.38 Å); the same site from the undistorted crystal, 1.88 eV higher."]}, "run_times": {"this_property": ["The learned potential PET-OMat, relaxations of a supercell with a vacancy (59 atoms, 1 defect position): 52 s on 16 vCPUs (AMD EPYC).", "r²SCAN relaxation in a fixed cell, 11 runs (6 k-points): from 47 s (59 atoms, 6 steps) to 2.4 min (59 atoms, spin-polarised, 10 steps) on 16 vCPUs (AMD EPYC), summing to 17 min.", "r²SCAN single point, 20 runs (59 atoms): from 32 s (6 k-points) to 68 s (6 k-points, spin-polarised) on 16 vCPUs (AMD EPYC), summing to 18 min.", "r²SCAN single point, 2 runs (12 atoms): 9 s (75 k-points) and 10 s (30 k-points) on 4 vCPUs (AMD EPYC).", "r²SCAN single point, 2 runs (59 atoms, 6 k-points, spin-polarised): 3.7 to 4.4 min each on 16 vCPUs (AMD EPYC).", "Together these used 12 vCPU-hours.", "Its runs, timed or not, include those on the perfect crystal, but not any shared ones behind its element's energy."]}}